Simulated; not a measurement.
{"material": "SrTiO₃/Ba₀.₅Pb₀.₅GeO₃ on Ba₀.₅Pb₀.₅GeO₃(001)", "family": "junctions of perovskite oxides", "design": {"substrate": "Ba0.5Pb0.5GeO3", "face": "001", "first": "SrTiO3", "second": "Ba0.5Pb0.5GeO3"}, "method": "PAW at 520 eV. Each layer is relaxed in r²SCAN as a strained bulk crystal. Its band edges are those of a dielectric-dependent hybrid, which is PBE0 with its share of exact exchange set once to the inverse of the layer's electronic permittivity in r²SCAN. r²SCAN adds the shifts from a finer k-mesh and from spin–orbit coupling. The potentials at the atoms of an r²SCAN superlattice line up the two layers, whose middles are held while the interfaces relax, and the barriers are the mean of its two interfaces'.", "check_against_measurements": {"summary": "The barrier for holes was compared with five measured junctions (Schafranek et al., 2011; Treske et al., 2015; Baniecki et al., 2017; Kim et al., 2019; Hoffmann et al., 2026), which are too few for a verdict. Two of the five are photoemission values that their authors think 0.3 and 0.4 eV too small, and two more junctions were left out since laboratories disagree. Its mean error was 0.58 eV in a value, more than the measured values' mean size of 0.34 eV, and 0.43 eV in a change between two junctions, which beats predicting no change (0.73 eV) only through one of the five. Two barriers calculated as 1.1 eV were measured as 0.16 and 0.30 eV, and one calculated as −0.54 eV as 0.15 eV. HSE06, which hadn't been chosen beforehand, did better on the same five, with 0.37 eV in a value and 0.16 eV in a change. The barrier for electrons did worse than predicting no change, with a mean error of 1.2 eV on six junctions, whose values were derived from valence offsets and gaps, or from tunnelling fits that their authors call underestimates (Kim et al., 2017 and 2019; Cho et al., 2021). Alloys and the gaps are unchecked.", "properties": {"barrier for holes": {"bar": "missed, with too few cases, an error in a change of 0.43 eV, against a bar of 0.35 and 0.73 for predicting no change, and an error in a value of 0.58 eV, against a bar of 0.17", "least_change_taken_as_resolved": "0.75 eV"}}, "failed": {"barrier for electrons": "an error in a change of 0.83 eV, against a bar of 0.13 and 0.27 for predicting no change"}}, "no_result": "A layer has next to no gap in r²SCAN, so it has no permittivity to set the hybrid by.", "run_times": ["r²SCAN relaxation of a strained layer in the DFT code, 4 runs (20 atoms): 34 to 58 s each on 16 vCPUs (AMD EPYC).", "r²SCAN bands and permittivity of a strained layer in the DFT code (20 atoms): 329 s on 16 vCPUs (Intel Xeon).", "r²SCAN bands and permittivity of a strained layer in the DFT code, with no result: 12 s on 16 vCPUs (AMD EPYC).", "r²SCAN relaxation of the superlattice (120 atoms): 687 s on 16 vCPUs (AMD EPYC)."]}